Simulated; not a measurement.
{"formula": "MgP2", "space_group": "Pna2_1", "property": "orbital make-up of the electronic states", "method": {"name": "r²SCAN, with Löwdin's projections of the states", "program": "our DFT code", "known_error": "In our tests on 61 crystals, our DFT code and VASP agreed within 0.05 eV on a centre and 1 point on a share nine times in ten, but another choice of orbitals often changes a share by 10 to 60% of itself, and typically moves a centre by 0.1 eV, or by 0.3 for an early metal's d and 0.7 for a metal's p."}, "notes": ["Our DFT code projects the states on free atoms' orbitals, made orthogonal by Löwdin's method, and our own script averages over energy, so counts and shares are approximate.", "A shell's centre is the mean energy of the middle 80% of its filled states, over all its element's atoms, and its marks are the means around their 10% and 90% points. Its count includes its share of the bonds, so a formally empty shell has one too.", "Energies are from the valence-band top, and states are counted down to −17 eV. A shell may have gaps between its marks, so its centre is a mean and needn't be a level. Weight in a distant band can pull a mark far out, and the centre too.", "The shares of the highest filled and the lowest empty state are means over any states that are degenerate with them. Those within 0.3 eV can differ, since a flatter band nearby can outweigh that state.", "The remaining notes are on the crystal's structure and ground state.", "The gap in r²SCAN is typically 20 to 30% too narrow, by our tests."], "caution": "Some of these results are doubtful; see the notes after them.", "values": {"filled_shells": {"P 3p": {"electrons_per_atom": 3.9, "centre_eV": -2.95, "lower_mark_eV": -7.4, "upper_mark_eV": -0.6}}, "shares_within_0.3_eV_of_the_valence_band_top_percent": {"P 3p": 90, "the rest": 10}, "shares_within_0.3_eV_of_the_conduction_band_bottom_percent": {"P 3p": 53, "the rest": 47}, "shares_of_the_highest_filled_state_percent": {"P 3p": 93, "the rest": 7}, "shares_of_the_lowest_empty_state_percent": {"P 3p": 53, "the rest": 47}}, "structure": {"cell": {"a": 9.845, "b": 5.373, "c": 5.243}, "sites": [["Mg", "4a", 0.1481, 0.1017, 0], ["P", "4a", 0.0047, 0.7274, 0.1435], ["P", "4a", 0.122, 0.4465, 0.3429]], "relaxed_in": "r²SCAN", "starting_structure": "a calculated one from the Alexandria database"}, "ground_state": {"method": "r²SCAN", "program": "our DFT code", "energy_above_hull_meV_per_atom": 63, "magnetic_order": "none"}, "notes_on_the_results": {"notes": ["The rest of the states lies in shells that aren't named, such as most elements' outer s, or in no orbital, as between the atoms. At the conduction-band bottom it is so large that the named shells are a poor description. Most metals' empty p shells aren't projected on, so their neighbours' counts and shares take in part of that weight."]}, "run_times": {"this_property": ["Our DFT code, r²SCAN single point with density of states (12 atoms, 75 k-points, 726-point k-mesh for the density of states): 18 s on 16 vCPUs (AMD EPYC)."]}}